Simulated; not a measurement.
{"formula": "CaCoIr", "space_group": "Imma", "property": "plasma frequency and Fermi velocity", "method": {"name": "r²SCAN", "program": "The DFT code and BoltzTraP2 26.3.1", "known_error": "In our tests on 28 metals, its plasma frequencies missed the measured ones by 13% in the median and were mostly too high, most of all in the magnets Fe and FeSn, at 1.7 and 2.6 times the measured."}, "notes": ["BoltzTraP2 interpolated the bands from 518 irreducible k-points. The sums over the Fermi surface are at 300 K, without spin–orbit coupling. The plasma frequency is Drude's, unscreened. All electrons are taken to have one mean free path λ, which isn't calculated. Correlations that make electrons heavier are left out.", "These are the figures of the magnetic order that is given, and can change much with that order.", "The remaining notes are on the crystal's structure and ground state.", "r²SCAN puts the magnetic metals Cr, Fe and Co too low in energy beside many of their compounds, so one that has been made can seem unstable, most of all where that element is among its competing phases.", "r²SCAN can give a metal moments that are too large, or that the real one lacks, and can choose the wrong order."], "structure": {"cell": {"a": 5.301, "b": 5.379, "c": 7.114}, "sites": [["Ca", "4e", 0, 0.25, 0.627], ["Co", "4c", 0.25, 0.25, 0.25], ["Ir", "4a", 0, 0, 0]], "relaxed_in": "r²SCAN", "starting_structure": "a calculated one from the Alexandria database"}, "values": {"plasma_frequency_eV": 4.38, "rms_fermi_velocity_1e5_m_per_s": 4.63, "resistivity_times_mean_free_path_1e-16_ohm_m2": 13.2, "lowest_plasma_frequency_eV": 3.61, "highest_plasma_frequency_eV": 4.77, "resistivity_times_mean_free_path_along_best_axis_1e-16_ohm_m2": 11.4, "resistivity_times_mean_free_path_along_worst_axis_1e-16_ohm_m2": 18.4}, "ground_state": {"method": "r²SCAN", "program": "dft", "energy_above_hull_meV_per_atom": 37, "magnetic_order": "antiferromagnetic"}, "notes_on_the_results": {"notes": ["The plasma frequency is 4.77 eV along b, 4.66 along c and 3.61 along a, with a root mean square of 4.38. On their own k-mesh, these sums have 0.58 states per eV and atom at the Fermi level.", "The resistivity times λ is 11.4 × 10⁻¹⁶ Ω m² along c, 11.6 along b and 18.4 along a, with a harmonic mean of 13.2."]}, "run_times": {"this_property": ["r²SCAN single point with band energies, 3 runs (6 atoms, 1,008 k-points, spin-polarised): from 25 s (bands at 320 k-points) to 31 s (bands at 518 k-points) on 16 vCPUs (AMD EPYC), summing to 82 s.", "BoltzTraP2, band interpolation and Boltzmann transport, 2 runs (6 atoms, 12 bands): 9 s (205 irreducible k-points) and 11 s (518 irreducible k-points) on 4 vCPUs (Intel Xeon).", "Together these used 23 vCPU-minutes."]}}